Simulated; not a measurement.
{"formula": "Pd8Al2Sn", "space_group": "Immm", "property": "electric field gradients and quadrupole couplings", "method": {"name": "r²SCAN", "program": "our DFT code", "known_error": "In our tests on 74 crystals, 83 quadrupole couplings of various elements lay typically 10% from the measured ones, and within 25% four times in five, though small ones can be far off."}, "notes": ["The gradients are for atoms at rest. Vzz is the tensor's principal value of largest size. A coupling is the size of eQVzz/h, for the isotope's tabulated quadrupole moment Q (Stone, IAEA, INDC(NDS)-0833, 2021). A site's number counts its element's sites in the structure's order.", "Spin–orbit coupling is left out, which can move the gradients at and beside Sn. In our tests it moved some heavy elements' by next to nothing, and Bi's in Bi₂Se₃ by over half."], "caution": "Some of these results are doubtful; see the notes after them.", "structure": {"cell": {"a": 4.077, "b": 6.897, "c": 12.068}, "sites": [["Pd", "4g", 0, 0.3057, 0], ["Pd", "4i", 0, 0, 0.1512], ["Pd", "8l", 0, 0.2202, 0.3373], ["Al", "4j", 0.5, 0, 0.3117], ["Sn", "2b", 0, 0.5, 0.5]], "relaxed_in": "r²SCAN", "starting_structure": "a calculated one from the Alexandria database"}, "values": {"sites": {"Pd1": {"Vzz_1e21_V_per_m2": -2.78, "asymmetry": 0.17, "isotope": "105Pd", "quadrupole_coupling_size_MHz": 44.4, "highest_NQR_line_MHz": 13.2}, "Pd2": {"Vzz_1e21_V_per_m2": -5.13, "asymmetry": 0.22, "isotope": "105Pd", "quadrupole_coupling_size_MHz": 81.8, "highest_NQR_line_MHz": 24.3}, "Pd3": {"Vzz_1e21_V_per_m2": 3.06, "asymmetry": 0.73, "isotope": "105Pd", "quadrupole_coupling_size_MHz": 48.8, "highest_NQR_line_MHz": 13.5}, "Al": {"Vzz_1e21_V_per_m2": 0.79, "asymmetry": 0.93, "Vzz_axis": "along c", "isotope": "27Al", "quadrupole_coupling_size_MHz": 2.81, "highest_NQR_line_MHz": 0.753}, "Sn": {"Vzz_1e21_V_per_m2": -3.8, "asymmetry": 0.1}}}, "ground_state": {"method": "r²SCAN", "program": "our DFT code", "energy_above_hull_meV_per_atom": 45, "magnetic_order": "none"}, "notes_on_the_results": {"notes": ["By Löwdin's projections, Al's p orbital along the axis of Vzz holds 0.69 electrons, and the two across it 0.73 each on average. These counts move charge from anions to cations, so they compare only between sites with like neighbours, and to about 0.03 electron. In our tests an imbalance of under 0.2 electron followed the gradient poorly.", "The gradient at Pd1, Pd2 and Pd3 is what is left of large parts that cancel. In our repeats of gradients over 0.3 × 10²¹ V/m² that passed our other checks, our DFT code's and VASP's sizes differed by over a quarter at 3 of 36 sites of Pd and 12 of 55 of Pt.", "At Pd1, Pd2, Pd3 and Sn, a coarser mesh of k-points may change the gradient by up to a quarter, or by 0.04 × 10²¹ V/m² where it is small.", "Where the asymmetry is near 1, Vzz's sign and axis say little."]}, "run_times": {"this_property": ["Our DFT code, r²SCAN single point with electric field gradients (11 atoms, 1,080 k-points): 18 s on 16 vCPUs (Intel Xeon).", "Our DFT code, r²SCAN single point with electric field gradients (11 atoms, 480 k-points): 42 s on 4 vCPUs (Intel Xeon).", "Our DFT code, r²SCAN single point (11 atoms, 480 k-points): 68 s on 4 vCPUs (Intel Xeon).", "Together these used 12 vCPU-minutes."]}}